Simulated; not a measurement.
{"formula": "RbK2Ag3P2", "space_group": "R-3m", "property": "relaxed structure and formation energy", "method": {"name": "r²SCAN+rVV10", "program": "dft"}, "notes": ["A learned potential took the relaxation's first steps, and DFT finished it. No distortion of lower symmetry was looked for, except any that an order of spins or orbitals brings, so the crystal may be unstable against one.", "The hull is built from a list of measured and predicted phases of these elements, in the same method. Most of those were relaxed by a learned potential and then loosely by DFT, which in a few left the potential's cell as it was.", "In our tests the cohesive energies of 22 transition metals missed by 0.4 eV per atom on average, and a compound carries its elements' errors in proportion.", "The formation energy is relative to bcc Rb, bcc K, fcc Ag and black P (measured enthalpies usually start from red P or else from white P, which lies higher).", "Our list of phases has no other structure of this formula, so none was compared.", "The gap in r²SCAN+rVV10 is typically 20 to 30% too narrow, by our tests."], "values": {"formation_energy_eV_per_atom": -0.403, "energy_above_hull_meV_per_atom": 0, "cohesive_energy_eV_per_atom": 2.81, "band_gap_eV": 1.31, "gap_is_direct": true, "least_direct_gap_eV": 1.31, "density_g_per_cm3": 4.35, "volume_Å3_per_atom": 26.18, "magnetic_order": "none", "dimensions_of_bonding": 3, "is_polar": false, "nearest_neighbours_Å": {"Ag–P": 2.45, "K–P": 3.24, "Rb–K": 3.74}, "neighbours": {"Rb": "6 K at 3.74 Å, 6 P at 3.81 Å and 6 Ag at 3.87 Å [RbP₆ octahedron, angles 79 to 101°]", "K": "4 P (1 at 3.24 and 3 at 3.41 Å), 6 Ag at 3.53 Å and 3 Rb at 3.74 Å", "Ag": "2 P at 2.45 Å (180° apart), 4 Ag at 2.95 Å, 4 K at 3.53 Å and 2 Rb at 3.87 Å", "P": "3 Ag at 2.45 Å, 4 K (1 at 3.24 and 3 at 3.41 Å) and 3 Rb at 3.81 Å"}, "shortest_distances_of_other_pairs_Å": {"K–K": 3.88}, "lowest_mixture_of_other_formulas": [{"formula": "K3Ag3P2", "space_group": "R-3m", "share_of_atoms": 0.667, "formation_energy_eV_per_atom": -0.39, "structure_is_by_analogy": true}, {"formula": "Rb3Ag3P2", "space_group": "R-3m", "share_of_atoms": 0.333, "formation_energy_eV_per_atom": -0.384, "structure_is_from": "OQMD"}], "energy_above_that_mixture_meV_per_atom": -15}, "structure": {"cell": {"a": 5.901, "c": 20.834}, "sites": [["Rb", "3a", 0, 0, 0], ["K", "6c", 0, 0, 0.4069], ["Ag", "9d", 0.5, 0, 0.5], ["P", "6c", 0, 0, 0.2514]], "relaxed_in": "r²SCAN+rVV10", "before_relaxation": {"source": "a calculated one, made by putting other elements into a structure from the Materials Project or the Crystallography Open Database and relaxing it with the learned potential PET-OMat", "space_group": "R-3m", "cell": {"a": 6.155, "c": 20.683}, "sites": [["Rb", "3a", 0, 0, 0], ["K", "6c", 0, 0, 0.407], ["Ag", "9d", 0.5, 0, 0.5], ["P", "6c", 0, 0, 0.2487]]}}, "notes_on_the_results": {"notes": ["The relaxed crystal is itself among the listed phases, one from OQMD.", "No moments survive from a start with parallel spins.", "The band gap is direct, at the zone-boundary point k = (0, 0, 1.5). Here k is in the reciprocal axes of the conventional cell."], "on_the_method": {"known_error": "On compounds with a large volume per atom in our tests, it missed measured formation enthalpies by 0.06 eV per atom and volumes by 1.7% on average. Its competing phases and elements may have used any of our builds. Put on one zero, their energies agreed within 0.13 meV per atom in nine of ten, but about one magnetic run in fifty ended in another state."}}, "run_times": {"relaxation_and_ground_state": ["The learned potential PET-MAD, first guess at the structure, which DFT may not use (8 atoms): 9 s on 4 vCPUs (AMD EPYC).", "r²SCAN+rVV10 single point, 2 runs (8 atoms): 5 s (50 k-points, spin-polarised) and 25 s (196 k-points) on 4 vCPUs.", "r²SCAN+rVV10 relaxation (8 atoms, 50 k-points, 5 steps): 20 s on 4 vCPUs (Intel Xeon Platinum 8124M).", "r²SCAN+rVV10 single point with band energies, 2 runs (8 atoms, 4×4×4 k-mesh): 4 s (bands at 12 k-points) and 7 s (bands at 48 k-points) on 4 vCPUs (Intel Xeon 6975P-C).", "Together these used 4.7 vCPU-minutes."]}}